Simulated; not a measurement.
{"formula": "Rb2U3HfO12", "space_group": "R-3m", "property": "relaxed structure and formation energy", "method": {"name": "r²SCAN", "program": "dft", "known_error": "On compounds of Pa to Cm in our tests, with or without rVV10, it missed over 50 measured formation enthalpies by 0.07 to 0.08 eV per atom and 147 volumes by 2.2% on average. Its competing phases and elements may have used any of our builds. Put on one zero, their energies agreed within 0.13 meV per atom in nine of ten, but about one magnetic run in fifty ended in another state."}, "notes": ["A learned potential took the relaxation's first steps, and DFT finished it. No distortion of lower symmetry was looked for, except any that an order of spins or orbitals brings, so the crystal may be unstable against one.", "The values with spin–orbit coupling rest on a further run, with no atom moved. All the others leave it out. With Pa to Cm we haven't tested the coupling's effect on the formation energy against measurement, and it can differ much between functionals and between programs.", "The hull is built from a list of measured and predicted phases of these elements, in the same method. Most of those were relaxed by a learned potential and then loosely by DFT, which in a few left the potential's cell as it was.", "In our tests the cohesive energies of 22 transition metals missed by 0.4 eV per atom on average, and a compound carries its elements' errors in proportion.", "In our tests the cohesive energies of Th to Cm missed by up to 1 eV per atom.", "A label such as O1 counts that element's sites, in the structure's order.", "The formation energy is relative to bcc Rb, α-U, hcp Hf and O₂ molecules.", "Our list of phases has no other structure of this formula, so none was compared.", "Uranium has no stable isotope, so this crystal is radioactive.", "Where empty 5f levels set the gap, that in r²SCAN can be far narrower than a hybrid functional's, and we haven't tested it against measurement.", "With spin–orbit coupling a gap in r²SCAN is usually too narrow, so it needn't be nearer the real one than the gap without."], "values": {"formation_energy_eV_per_atom": -3.187, "energy_above_hull_meV_per_atom": 40, "cohesive_energy_eV_per_atom": 6.43, "band_gap_eV": 2.09, "gap_is_direct": true, "least_direct_gap_eV": 2.09, "density_g_per_cm3": 6.26, "volume_Å3_per_atom": 18.52, "magnetic_order": "none", "formation_energy_with_spin_orbit_eV_per_atom": -3.23, "band_gap_with_spin_orbit_eV": 1.64, "least_direct_gap_with_spin_orbit_eV": 1.68, "dimensions_of_bonding": 3, "is_polar": false, "nearest_neighbours_Å": {"U–O": 2.0, "Hf–O": 2.07, "Rb–O": 3.4}, "neighbours": {"Rb": "18 O at 3.40 to 4.02 Å", "U": "6 O (2 at 2.00 and 4 at 2.12 Å) [UO₆ octahedron]", "Hf": "6 O at 2.07 Å [HfO₆ octahedron]", "O1": "1 U at 2.00 Å, 1 Hf at 2.07 Å and 1 Rb at 3.41 Å", "O2": "2 U at 2.12 Å (138° apart) and 3 Rb (1 at 3.40, 1 at 3.78 and 1 at 3.98 Å)"}, "shortest_distances_of_other_pairs_Å": {"U–Hf": 3.83, "U–U": 3.95}, "lowest_mixture_of_other_formulas": [{"formula": "Rb2U2O7", "space_group": "Imma", "share_of_atoms": 0.611, "formation_energy_eV_per_atom": -3.064, "structure_is_by_analogy": true}, {"formula": "UO3", "space_group": "I4/mmm", "share_of_atoms": 0.222, "formation_energy_eV_per_atom": -3.24, "structure_is_from": "our own calculations"}, {"formula": "HfO2", "space_group": "P2_1/c", "share_of_atoms": 0.167, "formation_energy_eV_per_atom": -3.802, "structure_is_from": "the Materials Project"}], "energy_above_that_mixture_meV_per_atom": 40}, "structure": {"cell": {"a": 7.905, "c": 18.475}, "sites": [["Rb", "6c", 0, 0, 0.3722], ["U", "9d", 0.5, 0, 0.5], ["Hf", "3a", 0, 0, 0], ["O", "18h", 0.1253, 0.8747, 0.9371], ["O", "18h", 0.1278, 0.8722, 0.191]], "relaxed_in": "r²SCAN", "before_relaxation": {"source": "a calculated one from the Alexandria database", "space_group": "R-3m", "cell": {"a": 7.951, "c": 18.622}, "sites": [["Rb", "6c", 0, 0, 0.3734], ["U", "9d", 0.5, 0, 0.5], ["Hf", "3a", 0, 0, 0], ["O", "18h", 0.125, 0.875, 0.9372], ["O", "18h", 0.1277, 0.8723, 0.1904]]}}, "notes_on_the_results": {"notes": ["Through its 6 O, U shares corners with 4 U (U–O–U 138°) and 2 Hf. Through its 6 O, Hf shares corners with 6 U. That count leaves out Rb.", "The Rb₂U₂O₇ in the mixture lies 12 meV per atom below a measured form, which is in space group P2_1/c (COD 1529012).", "No moments survive from a start with parallel spins.", "The band gap is direct, at Γ. The conduction bands are as low at the zone-boundary point k = (0, 0, 1.5), to within 0.01 eV. Here k is in the reciprocal axes of the conventional cell."]}, "run_times": {"relaxation_and_ground_state": ["The learned potential PET-OMat, first guess at the structure, which DFT may not use (18 atoms): 9 s on 4 vCPUs (AMD EPYC).", "r²SCAN single point, 3 runs (18 atoms): from 5 s (3×3×3 k-mesh) to 11 s (3×3×3 k-mesh, spin-polarised) on 4 vCPUs (AMD EPYC), summing to 25 s.", "r²SCAN relaxation (18 atoms, 3×3×3 k-mesh, 5 steps): 23 s on 4 vCPUs (AMD EPYC).", "r²SCAN single point with band energies (18 atoms, 3×3×3 k-mesh, bands at 40 k-points): 5 s on 16 vCPUs (AMD EPYC).", "r²SCAN single point with band energies (18 atoms, 3×3×3 k-mesh, bands at 14 k-points): 7 s on 4 vCPUs (AMD EPYC).", "r²SCAN+SOC single point with band energies, 2 runs (18 atoms, 3×3×3 k-mesh): 6 s (bands at 9 k-points) and 12 s (with a search for the band edges over many further k-points) on 16 vCPUs.", "Together these used 10 vCPU-minutes."]}}